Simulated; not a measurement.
{"material": "amorphous Si₂N₂O", "defect": "C in place of O", "method": "These results are calculated by density functional theory, in the hybrid HSE06 unless a key names another functional. The film is modelled by 6 periodic cells, with no surface, which were chosen from 32 for a low energy, a wide gap and few dangling bonds. First the learned potential PET-MAD-S 1.6 quenched 1 from the melt at about 60 K/ps, with springs to keep hot anions from pairing; learned NEP potentials quenched 5 from the melt at about 4 K/ps and a chosen density, with springs against gas molecules, and the learned PET-MAD-S 1.6 annealed those. r²SCAN then aged each by keeping whichever of over 100 local disturbances lowered it, and r²SCAN+rVV10 relaxed it to zero stress. Plain r²SCAN then relaxed its atoms once more. Each site is a random O atom of a cell. The film only relaxes about the defect, and isn't melted or annealed with it, so an impurity that was there during growth may be bonded otherwise. Our plane-wave PAW DFT code relaxed each charge at fixed volume and spin, first in r²SCAN (500 eV) from distorted starts and from the neighbouring charges' structures, and then in HSE06 (450 eV) from the best of those, at the k-point (¼, ¼, ¼), with Γ too for the band edges. Spin–orbit coupling and zero-point motion are left out. Charged cells have Kumagai and Oba's correction, and vertical levels that of Gake et al., both in our own code, with the film's dielectric constants from perturbation theory in r²SCAN, at Γ in one to three of its cells.", "known_error": "In our tests, mostly on vacancies, H and main-group guests in oxides and nitrides, a site's thermodynamic level in HSE06 moved by 0.05 eV in VASP at the same structures (root mean square), by 0.2 in a cell four times as large, and by 0.2 with 60% more starts, which moved a mean of six sites by 0.1. Most hardly moved, and a few by 1 eV or more. Those starts moved HSE06's vertical levels by 0.4 eV, and formation energies in both HSE06 and r²SCAN by 0.2, apart from two sites in Si₃N₄. Where we compared them, HSE06's gaps of such cells lay from about 1.5 eV under measured ones (SiO₂ and AlN) to about 1 over (Nb₂O₅), so whether a level near an edge is in a real film's gap isn't settled.", "check_against_measurements": "We found no measured level of an identified defect in an amorphous nitride. In HSE06, eleven vertical levels in amorphous oxides were 0.9 eV from measured absorption, photoemission and detrapping energies (root mean square), which misses our bar of 0.6, though an absorption also has the attraction that these leave out. The error in a change was 1.2 eV, against 2.1 for predicting none. HSE06's thermodynamic levels in two silicate glasses failed against redox potentials in melts: under 80% of pairs were in order, and changes were worse than predicting none. A melt compensates each charge and these cells don't, and the errors follow the defect's charge, by about 1 eV for each unit.", "definitions": "A level is the Fermi level at which two relaxed charges are equal in energy, whatever barrier lies between them. A vertical level keeps the atoms of its first charge, and has no attraction between electron and hole. Each method's edges are its own highest filled and lowest empty levels of the same cell with nothing added. They can be tail states, and they and the film's own traps can lie on the miscoordinated atoms that a fast quench leaves. U is the level at which a charge gains an electron less that at which it loses one. It is given only at sites where every carrier is on or beside the defect, so its mean needn't be the difference of the mean levels. A carrier counts as spread if under about half of it lies in a sphere of 15 atoms' volume. So small a cell can't hold a shallow, hydrogen-like state. A state with no unpaired electron is spin-restricted. Each method has its own state of each charge, which is the lowest that it found, except that one with a spread carrier has to be 0.7 eV lower to count, and one with a carrier trapped elsewhere 0.5 eV. Charges that weren't tried can be lower, as the film itself can trap further carriers. A bond is any contact within 0.45 Å of the covalent radii's sum that no third atom bridges at over 80°. Formation energies have the Fermi level at the method's own valence edge, and exchange atoms with graphite and O₂ molecules. They leave out what the glass itself gained, where undoing the defect shows a gain. An atom's spin or share is that in its Voronoi cell.", "charges_tried": ["+2", "+1", "0", "−1", "−2"], "site": "6 of 6", "place_angstrom": [9.03, 3.58, 5.77], "bonds_of_the_O_that_was_there_in_r2scan": "Si at 1.59, Si at 1.63 Å", "the_host_cells_atoms_by_number_of_bonds_in_r2scan": {"N": {"3": 44}, "O": {"2": 20, "3": 2}, "Si": {"4": 42, "5": 2}}, "structure_before_relaxing_made_from_the_r2scan_host": {"lattice_angstrom": [[10.602, 0.083, -0.054], [0.084, 11.062, -0.032], [-0.054, -0.032, 10.816]], "positions_angstrom": {"N1": [1.18, 4.73, 6.43], "N2": [1.58, 5.72, 3.87], "N3": [7.95, 3.45, 2.6], "N4": [6.39, 2.63, 0.89], "N5": [0.71, 10.54, 4.69], "N6": [7.68, 6.04, 6.36], "N7": [5.09, 1.87, 3.32], "N8": [0.5, 0.35, 10.41], "N9": [1.75, 10.67, 7.6], "N10": [3.73, 3.99, 5.15], "N11": [10.57, 3.55, 3.62], "N12": [10.17, 7.51, 6.52], "N13": [0.47, 1.92, 6.33], "N14": [1.13, 6.64, 10.46], "N15": [5.77, 1.3, 9.47], "N16": [9.42, 2.08, 1.14], "N17": [5.32, 9.5, 9.59], "N18": [10.58, 5.58, 1.64], "N19": [3.13, 9.51, 5.32], "N20": [6.38, 7.42, 2.72], "N21": [7.07, 0.59, 7.64], "N22": [2.62, 10.17, 10.61], "N23": [6.09, 7.38, 8.45], "N24": [8.04, 8.15, 4.47], "N25": [5.72, 9.97, 3.44], "N26": [0.22, 8.9, 9.09], "N27": [7.38, 8.5, 0.16], "N28": [8.34, 10.9, 10.56], "N29": [8.08, 9.09, 7.98], "N30": [3.73, 8.57, 7.42], "N31": [8.54, 4.3, 10.58], "N32": [3.04, 10.73, 2.77], "N33": [9.77, 10.49, 6.89], "N34": [2.86, 6.34, 1.61], "N35": [1.71, 4.02, 0.22], "N36": [4.87, 0.29, 1.04], "N37": [4.46, 8.61, 1.33], "N38": [9.27, 6.07, 4.09], "N39": [8.59, 10.11, 2.65], "N40": [3.58, 7.42, 9.87], "N41": [3.68, 2.65, 10.72], "N42": [8.71, 1.93, 9.42], "N43": [9.44, 1.37, 3.97], "N44": [8.12, 6.32, 1.61], "O45": [0.46, 10.69, 2.09], "O46": [4.87, 2.58, 7.28], "O47": [5.35, 7.4, 5.78], "O48": [2.03, 2.79, 8.4], "O49": [5.41, 4.29, 3.02], "O50": [7.57, 10.56, 5.29], "O51": [3.0, 5.02, 9.05], "O52": [4.33, 0.14, 7.2], "O53": [5.16, 5.25, 7.16], "O54": [7.67, 3.92, 7.96], "O55": [6.46, 3.69, 5.6], "O56": [5.51, 6.3, 0.45], "O57": [1.63, 7.01, 8.02], "O58": [2.65, 6.65, 5.86], "O59": [1.61, 8.43, 3.27], "O60": [1.81, 1.58, 1.53], "O61": [2.93, 3.52, 2.62], "O62": [3.9, 7.56, 3.81], "O63": [10.26, 3.92, 8.35], "O64": [10.0, 8.79, 0.72], "O65": [9.3, 6.73, 10.06], "Si66": [0.99, 6.46, 6.71], "Si67": [0.83, 3.27, 7.41], "Si68": [1.46, 5.56, 0.87], "Si69": [4.6, 0.22, 2.77], "Si70": [0.49, 0.11, 6.39], "Si71": [4.19, 3.35, 3.59], "Si72": [10.58, 5.25, 3.33], "Si73": [7.97, 6.9, 3.22], "Si74": [5.02, 3.87, 6.34], "Si75": [5.09, 8.48, 2.91], "Si76": [1.33, 10.3, 9.33], "Si77": [4.08, 7.1, 0.64], "Si78": [2.56, 2.9, 1.18], "Si79": [10.09, 2.6, 5.0], "Si80": [8.82, 3.58, 9.04], "Si81": [7.42, 0.81, 9.34], "Si82": [8.55, 9.61, 0.88], "Si83": [2.66, 3.58, 9.68], "Si84": [7.76, 4.31, 6.38], "Si85": [2.15, 9.88, 3.95], "Si86": [10.47, 7.86, 10.28], "Si87": [4.6, 8.18, 8.77], "Si88": [8.03, 3.11, 0.84], "Si89": [3.24, 10.12, 6.94], "Si90": [9.8, 8.94, 7.67], "Si91": [5.43, 1.14, 7.81], "Si92": [4.38, 9.95, 0.17], "Si93": [2.38, 5.04, 5.22], "Si94": [8.05, 10.49, 6.83], "Si95": [1.72, 11.09, 1.07], "Si96": [9.41, 2.57, 2.75], "Si97": [3.81, 7.97, 5.78], "Si98": [6.9, 8.67, 9.28], "Si99": [6.31, 2.99, 2.57], "Si100": [2.34, 6.48, 9.31], "Si101": [8.84, 7.02, 5.48], "Si102": [10.1, 10.91, 3.35], "Si103": [6.14, 6.57, 6.96], "Si104": [2.43, 7.05, 3.11], "Si105": [5.16, 1.74, 0.12], "Si106": [7.42, 9.69, 3.92], "Si107": [9.22, 5.72, 0.52], "Si108": [6.75, 7.16, 1.07], "Si109": [9.57, 1.02, 10.62], "C110": [9.03, 3.58, 5.77]}}, "gap_in_hse06_ev": 4.62, "gap_in_r2scan_ev": 3.67, "levels": [{"charges": "+2/+1", "above_valence_edge_in_hse06_ev": 1.01, "below_conduction_edge_in_hse06_ev": 3.61, "above_valence_edge_in_r2scan_ev": 0.28}, {"charges": "+1/0", "above_valence_edge_in_hse06_ev": 1.93, "below_conduction_edge_in_hse06_ev": 2.69, "above_valence_edge_in_r2scan_ev": 1.29}, {"charges": "0/−1", "above_valence_edge_in_hse06_ev": 2.0, "below_conduction_edge_in_hse06_ev": 2.62, "above_valence_edge_in_r2scan_ev": 1.23}, {"charges": "−1/−2", "above_valence_edge_in_hse06_ev": 3.19, "below_conduction_edge_in_hse06_ev": 1.43, "above_valence_edge_in_r2scan_ev": 2.57}], "vertical_levels": [{"from_charge": "+2", "to_charge": "+1", "above_valence_edge_in_hse06_ev": 2.26, "below_conduction_edge_in_hse06_ev": 2.36}, {"from_charge": "+1", "to_charge": "+2", "above_valence_edge_in_hse06_ev": -0.46, "below_conduction_edge_in_hse06_ev": 5.08, "notes_on_hse06": ["Here it lies within the valence band."]}, {"from_charge": "+1", "to_charge": "0", "above_valence_edge_in_hse06_ev": 2.79, "below_conduction_edge_in_hse06_ev": 1.83}, {"from_charge": "0", "to_charge": "+1", "above_valence_edge_in_hse06_ev": 0.99, "below_conduction_edge_in_hse06_ev": 3.63}, {"from_charge": "−1", "to_charge": "0", "above_valence_edge_in_hse06_ev": 0.25, "below_conduction_edge_in_hse06_ev": 4.37}, {"from_charge": "−1", "to_charge": "−2", "above_valence_edge_in_hse06_ev": 4.2, "below_conduction_edge_in_hse06_ev": 0.42}, {"from_charge": "−2", "to_charge": "−1", "above_valence_edge_in_hse06_ev": 2.21, "below_conduction_edge_in_hse06_ev": 2.41}], "u_by_charge_in_hse06_ev": {"+1": 0.92, "0": 0.07, "−1": 1.19}, "states_in_hse06": [{"charge": "+2", "unpaired_electrons": 0, "carriers": "on or beside the defect", "lowest_of_the_charges_tried_at_fermi_levels": "below 1.01 eV", "formation_energy_in_r2scan_ev": 6.56, "correction_included_in_hse06_ev": 0.87, "bonds_of_the_added_C": "N at 1.30, Si at 1.86, Si at 1.92 Å", "new_bonds_between_anions": ["N38–C110 at 1.30 Å"], "other_minima": [{"uncorrected_energy_over_this_in_hse06_ev": 0.21, "unpaired_electrons": 2, "carriers": "some trapped elsewhere in the film"}], "unpaired_electrons_tried_in_either_method": [0, 2], "starts": {"HSE06": 2, "r²SCAN": 16}, "largest_force_ev_per_angstrom": 0.038, "relaxed_positions_of_atoms_that_moved_over_0.15_angstrom": {"N1": [1.35, 4.71, 6.53], "N11": [10.78, 3.28, 3.42], "N12": [10.23, 7.35, 6.7], "N20": [6.6, 8.07, 2.9], "N21": [7.05, 0.48, 7.51], "N24": [8.97, 7.63, 4.26], "N25": [5.57, 10.25, 3.41], "N38": [9.66, 5.16, 4.87], "N44": [7.97, 6.35, 1.7], "O50": [7.52, 9.95, 5.2], "O56": [5.49, 6.39, 0.8], "O57": [1.77, 7.08, 8.07], "O65": [9.24, 6.74, 10.21], "Si66": [1.1, 6.43, 6.83], "Si69": [4.48, 0.39, 2.68], "Si72": [10.81, 4.98, 3.37], "Si73": [7.96, 7.1, 3.17], "Si75": [4.93, 8.74, 2.93], "Si79": [10.22, 2.49, 4.88], "Si94": [7.99, 10.29, 6.74], "Si101": [9.04, 6.72, 5.61], "Si106": [7.21, 9.78, 3.61], "Si108": [6.69, 7.4, 1.15], "C110": [9.23, 4.05, 5.4]}}, {"charge": "+1", "unpaired_electrons": 1, "carriers": "on or beside the defect", "lowest_of_the_charges_tried_at_fermi_levels": "above 1.01 eV and below 1.93 eV", "formation_energy_in_r2scan_ev": 6.84, "correction_included_in_hse06_ev": 0.24, "bonds_of_the_added_C": "N at 1.44, Si at 1.81, Si at 1.89 Å", "new_bonds_between_anions": ["N38–C110 at 1.44 Å"], "atoms_with_most_spin": [{"atom": "C110", "spin": 0.65}], "other_minima": [{"uncorrected_energy_over_this_in_hse06_ev": 0.9, "unpaired_electrons": 3, "carriers": "some trapped elsewhere in the film"}], "unpaired_electrons_tried_in_either_method": [1, 3], "starts": {"HSE06": 2, "r²SCAN": 22}, "largest_force_ev_per_angstrom": 0.013, "relaxed_positions_of_atoms_that_moved_over_0.15_angstrom": {"N11": [10.79, 3.4, 3.41], "N20": [6.24, 7.47, 2.7], "N24": [8.26, 7.91, 4.3], "N32": [3.27, 10.65, 2.97], "N38": [9.43, 5.42, 4.57], "N44": [8.0, 6.23, 1.65], "O50": [7.64, 10.27, 5.31], "O60": [1.94, 1.5, 1.5], "Si72": [10.73, 5.1, 3.33], "Si73": [7.68, 6.81, 3.19], "Si75": [4.97, 8.6, 2.92], "Si79": [10.2, 2.66, 4.88], "Si95": [1.58, 11.15, 0.86], "Si101": [8.88, 6.87, 5.52], "Si106": [7.52, 9.59, 3.85], "C110": [9.2, 4.21, 5.32]}}, {"charge": "0", "unpaired_electrons": 0, "carriers": "on or beside the defect", "lowest_of_the_charges_tried_at_fermi_levels": "above 1.93 eV and below 2.00 eV", "formation_energy_in_r2scan_ev": 8.13, "bonds_of_the_added_C": "N at 1.55, Si at 1.75, Si at 1.81 Å", "new_bonds_between_anions": ["N38–C110 at 1.55 Å"], "other_minima": [{"uncorrected_energy_over_this_in_hse06_ev": 0.21, "unpaired_electrons": 2}], "unpaired_electrons_tried_in_either_method": [0, 2], "starts": {"HSE06": 2, "r²SCAN": 22}, "largest_force_ev_per_angstrom": 0.03, "relaxed_positions_of_atoms_that_moved_over_0.15_angstrom": {"N11": [10.76, 3.43, 3.38], "N24": [8.27, 7.94, 4.29], "N32": [3.21, 10.73, 2.95], "N38": [9.28, 5.51, 4.43], "O50": [7.62, 10.28, 5.3], "Si72": [10.68, 5.12, 3.3], "Si73": [7.78, 6.67, 3.24], "Si79": [10.12, 2.74, 4.89], "Si95": [1.59, 11.14, 0.88], "Si106": [7.53, 9.55, 3.85], "C110": [9.22, 4.25, 5.32]}}, {"charge": "−1", "unpaired_electrons": 1, "carriers": "on or beside the defect", "lowest_of_the_charges_tried_at_fermi_levels": "above 2.00 eV and below 3.19 eV", "formation_energy_in_r2scan_ev": 9.36, "correction_included_in_hse06_ev": 0.26, "bonds_of_the_added_C": "Si at 1.78, Si at 1.78, Si at 2.00 Å", "atoms_with_most_spin": [{"atom": "C110", "spin": 0.76}], "unpaired_electrons_tried_in_either_method": [1], "starts": {"HSE06": 1, "r²SCAN": 15}, "largest_force_ev_per_angstrom": 0.038, "relaxed_positions_of_atoms_that_moved_over_0.15_angstrom": {"N13": [0.61, 1.79, 6.26], "O48": [1.8, 2.85, 8.33], "O54": [7.6, 4.03, 8.09], "O63": [10.26, 4.04, 8.59], "Si67": [0.48, 3.35, 7.3], "Si83": [2.5, 3.55, 9.6], "Si84": [7.86, 4.37, 6.5], "C110": [9.43, 3.61, 6.14]}}, {"charge": "−2", "unpaired_electrons": 0, "lowest_of_the_charges_tried_at_fermi_levels": "above 3.19 eV", "formation_energy_in_r2scan_ev": 11.92, "correction_included_in_hse06_ev": 1.09, "bonds_of_the_added_C": "Si at 1.73, Si at 1.74, Si at 1.87 Å", "unpaired_electrons_tried_in_either_method": [0], "starts": {"HSE06": 1, "r²SCAN": 8}, "largest_force_ev_per_angstrom": 0.024, "relaxed_positions_of_atoms_that_moved_over_0.15_angstrom": {"N13": [0.75, 1.78, 6.15], "O48": [1.7, 2.81, 8.37], "O54": [7.55, 4.14, 8.15], "O63": [10.25, 4.16, 8.63], "Si67": [0.38, 3.33, 7.3], "Si80": [8.78, 3.7, 9.11], "Si83": [2.44, 3.52, 9.6], "Si84": [7.91, 4.31, 6.52], "C110": [9.39, 3.44, 6.26]}}]}